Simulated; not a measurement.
{"formula": "Fe5Ga3Sn2", "space_group": "Cmcm", "property": "magnetic ground state among collinear orders", "method": {"name": "r²SCAN", "program": "dft", "known_error": "On metals of V to Ni other than oxides and halides in our tests, it told rightly whether a magnet has a net moment or is an antiferromagnet in 82 of 96, made strong magnets' net moments 14% too large on average, and gave moments to 13 of 22 that have no magnetic order. Its competing phases and elements may have used any of our builds. Put on one zero, their energies agreed within 0.13 meV per atom in nine of ten, but about one magnetic run in fifty ended in another state."}, "notes": ["The moments are spins alone, and a site's is that within a sphere whose radius is about 0.4 of its atom's shortest bond.", "A label such as Fe1 counts that element's sites, in the structure's order.", "The values with spin–orbit coupling rest on a further run, with no atom moved and the spins started along c. All the others leave it out.", "Moments that are too large can reverse the polarisation's sign, as they do in iron.", "r²SCAN puts the magnetic metals Cr, Fe and Co too low in energy beside many of their compounds, so one that has been made can seem unstable, most of all where that element is among its competing phases. r²SCAN puts grey tin, the reference for Sn, about 0.1 eV per atom too far below white tin, the metal (against the real difference in Mehl et al., arXiv:2010.07168). So a metal's formation energy can be about 0.1 eV too high for each Sn atom, as our fit to measured intermetallics also finds, with a wide scatter. That changes its energy above the hull only where elemental Sn is a competing phase.", "In our tests r²SCAN made most magnetic metals' net moments too large, a few by over half. A weak moment can be several times too large, and even a large one may not be real."], "caution": "Some of these results are doubtful; see the notes after them.", "structure": {"cell": {"a": 4.272, "b": 12.215, "c": 11.739}, "sites": [["Fe", "4c", 0, 0.3354, 0.25], ["Fe", "8f", 0, 0.1523, 0.1324], ["Fe", "8f", 0, 0.4754, 0.6112], ["Ga", "4a", 0, 0, 0], ["Ga", "8f", 0, 0.3224, 0.0245], ["Sn", "4c", 0, 0.7084, 0.25], ["Sn", "4c", 0, 0.9629, 0.25]], "relaxed_in": "r²SCAN", "starting_structure": "a guess, made by putting other elements into another crystal's structure, and relaxing or resizing it with learned potentials"}, "values": {"magnetic_order": "ferromagnetic", "kind_of_order_is_decided_in_this_method": true, "net_moment_μB_per_formula_unit": 11.79, "magnetisation_T": 0.9, "site_moments_μB": {"Fe1": 2.62, "Fe2": 2.44, "Fe3": 2.61, "Ga1": -0.07, "Ga2": -0.08, "Sn1": -0.08, "Sn2": -0.08}, "spin_polarisation_at_fermi_level_percent": -42, "with_spin_orbit": {"sizes_of_spin_moments_μB": {"Fe": {"from": 2.43, "to": 2.61}}, "net_spin_moment_μB_per_formula_unit": 11.72}, "without_it_on_the_same_k_points": {"sizes_of_spin_moments_μB": {"Fe": {"from": 2.43, "to": 2.61}}, "net_spin_moment_μB_per_formula_unit": 11.73}, "list_of_orders": [{"order": "parallel spins", "energy_meV_per_magnetic_atom": 0}, {"order": "spins opposed in none of the Fe1–Fe2 pairs at 2.63 Å, none of the Fe2–Fe3 pairs at 2.66 Å, none of the Fe3–Fe3 pairs at 2.68 Å, all of the Fe1–Fe3 pairs at 2.83 Å and none of the Fe2–Fe2 pairs at 4.85 Å", "energy_meV_per_magnetic_atom": 55}, {"order": "spins opposed in none of the Fe1–Fe2 pairs at 2.63 Å, none of the Fe2–Fe3 pairs at 2.66 Å, all of the Fe3–Fe3 pairs at 2.68 Å, none of the Fe1–Fe3 pairs at 2.83 Å and all of the Fe2–Fe2 pairs at 4.85 Å", "energy_meV_per_magnetic_atom": 57}, {"order": "spins opposed in all of the Fe1–Fe2 pairs at 2.63 Å, none of the Fe2–Fe3 pairs at 2.66 Å, none of the Fe3–Fe3 pairs at 2.68 Å, none of the Fe1–Fe3 pairs at 2.83 Å and none of the Fe2–Fe2 pairs at 4.85 Å", "energy_meV_per_magnetic_atom": 66}]}, "ground_state": {"method": "r²SCAN", "program": "dft", "energy_above_hull_meV_per_atom": 130}, "notes_on_the_results": {"notes": ["By their coarse meshes of k-points, the list's energies can be several meV off.", "The polarisation is averaged over about 0.1 eV, and is negative since it favours the minority spin.", "This is the lowest state found from 28 collinear starts. The list's distances and energies, per Fe, are from rougher runs with fewer k-points, on the structure relaxed from parallel spins. With the two compared states relaxed and with the full k-points, the best other state (spins opposed in none of the Fe1–Fe2 pairs at 2.63 Å, half of Fe2–Fe3 at 2.66 Å, none of Fe3–Fe3 at 2.68 Å, none of Fe1–Fe3 at 2.83 Å and all of Fe2–Fe2 at 4.85 Å) lies 21 meV per Fe higher. The list leaves out further states, from +64 up.", "The best other state, which lay at +75 meV per Fe in the rougher runs, has relaxed into a structure that differs from the ground state's by a strain of up to 4.4% and shifts of up to 0.16 Å. A start with parallel spins that is relaxed from there reaches no clearly lower form."]}}